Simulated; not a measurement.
{"formula": "YPSe2S2", "space_group": "P-1", "property": "dielectric response", "method": {"name": "r²SCAN perturbation theory for the field, and r²SCAN+rVV10 finite displacements for the vibrations, at 0 K", "program": "dft", "known_error": "In our tests against measurements, in r²SCAN, electronic permittivities of main-group and closed-shell compounds were typically 4% too high (65 crystals), and static ones under 20 were 4% off (85, mostly measured at room temperature)."}, "notes": ["The indices and the reflectance, at normal incidence, hold well below the gap and above the vibrations, and the polarisability is by Clausius and Mossotti's relation. A single permittivity is a mean over directions, and the single index and the reflectance follow from the mean electronic permittivity. The principal indices are listed lowest first, and the birefringence is their spread.", "Tensors have x along a and y in the plane of a and b, and a Born tensor is that of the atom at its site's listed position, with a row for each direction of the field. An element's sites are numbered in the structure's order.", "The listed frequencies are harmonic, at Γ and transverse, with each degenerate set given once. Stability away from Γ wasn't calculated.", "The remaining notes are on the crystal's structure and ground state.", "The gap in r²SCAN+rVV10 is typically 20 to 30% too narrow, by our tests."], "values": {"static_permittivity": 8.63, "electronic_permittivity": 5.57, "ionic_permittivity": 3.06, "refractive_index": 2.36, "principal_refractive_indices": [2.155, 2.418, 2.493], "birefringence": 0.338, "reflectance_below_the_gap": 0.164, "electronic_polarisability_Å3_per_formula_unit": 21.5, "static_permittivity_tensor": [[10.6, 0.05, -0.12], [0.05, 9.96, 0.43], [-0.12, 0.43, 5.34]], "electronic_permittivity_tensor": [[6.2, 0.06, -0.11], [0.06, 5.82, 0.19], [-0.11, 0.19, 4.69]], "born_charges_e": [{"site": "Y", "mean": 3.27, "tensor": [[4.34, 0.11, -0.08], [-0.1, 3.44, 0.07], [0.14, 0.23, 2.03]]}, {"site": "P", "mean": 2.38, "tensor": [[3.25, 0.12, -0.16], [0.23, 2.43, 0.35], [-0.43, 0.2, 1.47]]}, {"site": "Se1", "mean": -1.33, "tensor": [[-1.55, -0.17, 0.13], [-0.31, -1.86, 0.2], [0.06, 0.01, -0.57]]}, {"site": "Se2", "mean": -1.38, "tensor": [[-1.93, 0.06, 0.01], [0.01, -1.38, -0.25], [0.01, -0.24, -0.82]]}, {"site": "S1", "mean": -1.51, "tensor": [[-1.71, 0.04, 0.03], [0.27, -1.97, -0.21], [-0.02, -0.09, -0.85]]}, {"site": "S2", "mean": -1.44, "tensor": [[-2.41, -0.16, 0.07], [-0.1, -0.64, -0.16], [0.24, -0.1, -1.26]]}], "infrared_active_frequencies_cm-1": [79, 95, 123, 133, 149, 157, 168, 203, 229, 252, 272, 318, 439, 506, 588], "permittivity_that_each_adds": [0.44, 0.07, 0.08, 0.29, 0.34, 0.25, 0.58, 0.18, 0.2, 0.05, 0.17, 0.02, 0.19, 0.08, 0.14], "other_optical_frequencies_cm-1": [79, 83, 89, 104, 106, 118, 126, 146, 156, 170, 206, 238, 258, 264, 312, 442, 507, 594], "highest_polar_longitudinal_frequency_cm-1": 611}, "structure": {"cell": {"a": 6.524, "b": 6.733, "c": 6.853, "alpha": 86.01, "beta": 87.14, "gamma": 84.84}, "sites": [["Y", "2i", 0.2068, 0.2064, 0.0664], ["P", "2i", 0.3038, 0.7627, 0.795], ["Se", "2i", 0.1081, 0.5202, 0.7451], ["Se", "2i", 0.3777, 0.764, 0.1093], ["S", "2i", 0.1016, 0.0125, 0.7414], ["S", "2i", 0.4393, 0.2474, 0.3778]], "relaxed_in": "r²SCAN+rVV10", "starting_structure": "a calculated one from the Open Quantum Materials Database"}, "ground_state": {"method": "r²SCAN+rVV10", "program": "dft", "energy_above_hull_meV_per_atom": 5, "magnetic_order": "none"}, "notes_on_the_results": {"notes": ["Light that passes straight through the layers has indices of 2.408 and 2.492, which differ by 0.084.", "For a field straight across the layers the static permittivity is 5.34. Of the 3.06 that the ions add to the mean permittivity, 0.58 comes from the vibration at 168 cm⁻¹ (kinetic energy 55% Y, 25% Se and 16% S), 0.44 from that at 79 cm⁻¹ (50% Se, 29% S and 20% Y) and 0.34 from that at 149 cm⁻¹ (62% Se, 25% Y and 13% S). The polar vibrations' mean frequency, weighted by what each adds and taken over inverse squares, is 139 cm⁻¹.", "The lowest optical vibration's kinetic energy is 54% Se, 25% Y and 12% S, and the highest one's 61% P and 38% S.", "The structure's symmetry forbids piezoelectricity."]}, "run_times": {"this_property": ["r²SCAN+rVV10 finite-difference Γ-point phonons with their ground state (12 atoms, 48 k-points): 1.9 min on 16 vCPUs (AMD EPYC).", "r²SCAN DFPT permittivity and Born charges with their ground state (12 atoms, 48 k-points, further k-points of its own for the field's response): 28 s on 16 vCPUs (AMD EPYC).", "Together these used 38 vCPU-minutes."]}}